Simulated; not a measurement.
{"formula": "Gd3NCl6", "space_group": "P-1", "property": "relaxed structure and formation energy", "method": {"name": "r²SCAN", "program": "dft", "known_error": "On oxides and halides in our tests, it missed measured formation enthalpies by 0.07 eV per atom and volumes by 1% on average. Its competing phases and elements may have used any of our builds. Put on one zero, their energies agreed within 0.13 meV per atom in nine of ten, but about one magnetic run in fifty ended in another state."}, "notes": ["A learned potential took the relaxation's first steps, and DFT finished it. No distortion of lower symmetry was looked for, except any that an order of spins or orbitals brings, so the crystal may be unstable against one.", "The hull is built from a list of measured and predicted phases of these elements, in the same method. Most of those were relaxed by a learned potential and then loosely by DFT, which in a few left the potential's cell as it was.", "A label such as Gd1 counts that element's sites, in the structure's order.", "The formation energy is relative to ferromagnetic hcp Gd, N₂ molecules and Cl₂ molecules.", "Our list of phases has no other structure of this formula, so none was compared.", "The gap of a halide in r²SCAN is typically 25 to 35% too narrow, by our tests.", "r²SCAN can choose the wrong magnetic order, or give one to a crystal that really has none."], "caution": "Some of these results are doubtful; see the notes after them.", "values": {"formation_energy_eV_per_atom": -2.498, "energy_above_hull_meV_per_atom": 0, "cohesive_energy_eV_per_atom": 4.96, "band_gap_eV": 3.39, "gap_is_direct": true, "least_direct_gap_eV": 3.39, "density_g_per_cm3": 4.77, "volume_Å3_per_atom": 24.33, "magnetic_order": "antiferromagnetic", "kind_of_order_is_decided_in_this_method": false, "net_moment_μB_per_formula_unit": 0.0, "dimensions_of_bonding": 3, "is_polar": false, "nearest_neighbours_Å": {"Gd–N": 2.23, "Gd–Cl": 2.67}, "neighbours": {"Gd1": "2 N at 2.28 and 2.30 Å (82° apart) and 6 Cl at 2.85 to 3.27 Å [GdN₂Cl₆ square antiprism; 1 more Cl at 3.91 Å]", "Gd2": "1 N at 2.25 Å and 7 Cl at 2.67 to 3.27 Å", "Gd3": "1 N at 2.23 Å and 6 Cl at 2.67 to 3.00 Å", "N": "4 Gd at 2.23 to 2.30 Å", "Cl1": "4 Gd at 2.89 Å", "Cl2": "4 Gd (2 at 2.79 and 2 at 3.27 Å, the nearest two 180° apart)", "Cl3, Cl4 and Cl6": "3 Gd at 2.69 to 3.00 Å", "Cl5": "2 Gd at 2.67 Å (87° apart)", "Cl7": "4 Gd at 2.85 to 3.27 Å"}, "shortest_distances_of_other_pairs_Å": {"Gd–Gd": 3.45}, "lowest_mixture_of_other_formulas": [{"formula": "Gd2NCl3", "space_group": "Pbcn", "share_of_atoms": 0.6, "formation_energy_eV_per_atom": -2.424, "structure_is_from": "the Materials Project"}, {"formula": "GdCl3", "space_group": "P6_3/m", "share_of_atoms": 0.4, "formation_energy_eV_per_atom": -2.603, "structure_is_from": "the Materials Project"}], "energy_above_that_mixture_meV_per_atom": -3}, "structure": {"cell": {"a": 7.13, "b": 8.183, "c": 9.791, "alpha": 75.6, "beta": 70.98, "gamma": 65.33}, "sites": [["Gd", "2i", 0.2597, 0.0829, 0.1254], ["Gd", "2i", 0.2822, 0.0676, 0.7232], ["Gd", "2i", 0.4108, 0.4114, 0.8152], ["N", "2i", 0.408, 0.1308, 0.8789], ["Cl", "1a", 0, 0, 0], ["Cl", "1c", 0, 0.5, 0], ["Cl", "2i", 0.1653, 0.7618, 0.2886], ["Cl", "2i", 0.1764, 0.7795, 0.7042], ["Cl", "2i", 0.2859, 0.3938, 0.5916], ["Cl", "2i", 0.3017, 0.0818, 0.4096], ["Cl", "2i", 0.4685, 0.3217, 0.1044]], "relaxed_in": "r²SCAN", "before_relaxation": {"source": "a calculated one from the Materials Project", "space_group": "P-1", "cell": {"a": 7.126, "b": 8.181, "c": 9.787, "alpha": 75.49, "beta": 71.01, "gamma": 65.36}, "sites": [["Gd", "2i", 0.2596, 0.0828, 0.1254], ["Gd", "2i", 0.2818, 0.0686, 0.7227], ["Gd", "2i", 0.411, 0.4124, 0.8146], ["N", "2i", 0.4078, 0.1312, 0.8787], ["Cl", "1a", 0, 0, 0], ["Cl", "1c", 0, 0.5, 0], ["Cl", "2i", 0.1651, 0.7608, 0.2893], ["Cl", "2i", 0.1757, 0.7804, 0.704], ["Cl", "2i", 0.2881, 0.3942, 0.59], ["Cl", "2i", 0.3019, 0.0821, 0.4093], ["Cl", "2i", 0.4696, 0.3211, 0.1036]]}}, "notes_on_the_results": {"notes": ["Through its 2 N and 6 Cl, Gd1 shares faces with 3 Gd, edges with 4 Gd, and corners with 4 Gd. Through its 1 N and 7 Cl, Gd2 shares faces with 2 Gd, edges with 4 Gd, and corners with 4 Gd. Through its 1 N and 6 Cl, Gd3 shares a face with 1 Gd, edges with 5 Gd, and corners with 4 Gd.", "The relaxed crystal is itself among the listed phases, one from the Materials Project, and the Materials Project or the COD lists a sample in its space group.", "The magnetic order is undecided, since the lowest states are too close to rank with confidence.", "The band gap is direct, at the zone-boundary point k = (0, 0, 0.5). The conduction bands are as low at Γ, to within 0.01 eV. Here k is in the reciprocal axes of the conventional cell."]}, "run_times": {"relaxation_and_ground_state": ["The learned potential PET-OMat, first guess at the structure, which DFT may not use (20 atoms): 7 s on 4 vCPUs (Intel Xeon).", "r²SCAN single point (20 atoms, 24 k-points, spin-polarised): 2.3 min on 4 vCPUs (AMD EPYC 7R43).", "r²SCAN single point, 49 runs (spin-polarised): from 9 s (40 atoms, 12 k-points, light settings) to 55 s (20 atoms, 90 k-points) on 16 vCPUs (AMD EPYC), summing to 13 min.", "r²SCAN relaxation (20 atoms, 24 k-points, spin-polarised, 6 steps): 4 s on one H100 GPU.", "r²SCAN single point with band energies (20 atoms, 90 k-points, bands at 94 k-points, spin-polarised): 7 s on one H100 GPU.", "r²SCAN single point with band energies (20 atoms, 90 k-points, bands at 37 k-points, spin-polarised): 60 s on 16 vCPUs (AMD EPYC).", "Together these used 4.0 vCPU-hours and 11 s of an H100."]}}